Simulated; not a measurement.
{"formula": "Sm2CoScO6", "space_group": "P2_1/c", "property": "point defect", "of": {"defect": "Co on Sc's site"}, "method": {"name": "r²SCAN supercell at one k-point, searched from several starting structures in PBEsol, corrected for its size, and set against HSE06's band edges", "program": "VASP 6.6.1, with our DFT code for the band edges and the permittivity, and pydefect 0.10.1 for the correction"}, "notes": ["Charges from +2 to −2 were calculated, in a supercell of 80 atoms whose images lie 10.8 Å apart. There, at one mean-value k-point, away from Γ, VASP relaxed 25 defect structures with PBEsol, and then, with r²SCAN, the best at each charge that the defect held. A relaxation stops, often at its first step in the second functional, once it is predicted to gain under 4 meV more in the first or 8 meV in the second, and that gain is counted. One that runs out of steps may have up to 50 meV left. The size correction (after Kumagai and Oba) uses a static permittivity of 17.7 to 19.8 by axis.", "Aligned by the mean electrostatic potential, HSE06's valence-band top lies 1.56 eV below r²SCAN's, and its conduction-band bottom 0.74 eV above r²SCAN's, whose gap is 2.01 eV with the supercell's settings. The 4f electrons of Sm are held in the core, so any band edge, level or trapping that they would bring is left out. Unless it is said below, a deep level stays put while those edges move, so its depth changes by that edge's shift.", "The remaining notes are on the crystal's structure and ground state.", "Sm is calculated as trivalent, with its 4f electrons held in the core, so their moment and levels are left out. Its PAW file is pslibrary's, regenerated with an added f projector that was set by agreement with VASP.", "Sm's empty 4f level may really lie below the conduction band, and narrow the gap.", "The gap in r²SCAN is usually too narrow, unless a real 4f level lies inside it."], "caution": "Some of these results are doubtful; see the notes after them.", "structure": {"cell": {"a": 5.378, "b": 5.567, "c": 9.348, "beta": 124.58}, "sites": [["Sm", "4e", 0.2346, 0.0569, 0.7495], ["Co", "2a", 0, 0, 0], ["Sc", "2d", 0.5, 0, 0.5], ["O", "4e", 0.143, 0.2135, 0.4504], ["O", "4e", 0.2396, 0.6965, 0.4523], ["O", "4e", 0.3322, 0.0264, 0.2398]], "relaxed_in": "r²SCAN", "starting_structure": "a calculated one from the Alexandria database"}, "values": {"host_band_gap_eV": 4.3, "stable_charges": [0, -1, -2], "transition_levels": [{"charges": "0/-1", "above_valence_band_eV": 2.04, "below_conduction_band_eV": 2.26}, {"charges": "-1/-2", "above_valence_band_eV": 3.6, "below_conduction_band_eV": 0.7}], "formation_energy_with_fermi_level_at_valence_band_top_eV": {"0": 0.19, "-1": 2.23, "-2": 5.83}, "formation_energy_with_fermi_level_in_mid_gap_eV": 0.07, "growth_for_these_energies": {"favours_the_defect": "most", "chemical_potentials_from_elements_at_0_K_eV": {"Co": -1.73, "Sc": -7.99}, "in_equilibrium_with": ["the phases into which the crystal would decompose, in its place", "solid SmCoO₃ from the Materials Project", "solid SmScO₃ from the Materials Project"]}, "unpaired_electrons": {"0": null, "-1": 3, "-2": 2}, "capture_of_a_carrier": {"charge_before": -2, "captures": "hole", "zero_phonon_line_eV": 3.6, "relaxation_energy_eV": 0.32, "mean_phonon_energy_meV": 53, "huang_rhys_factor": 6.1, "classical_barrier_to_nonradiative_capture_eV": 8.34, "emission_peak_if_radiative_eV": 3.28, "emission_width_at_300_K_eV": 0.35}}, "ground_state": {"method": "r²SCAN", "program": "our DFT code", "energy_above_hull_meV_per_atom": 9, "magnetic_order_without_4f_moments": "none"}, "notes_on_the_results": {"notes": ["At a charge of 0, it has 6 O at 1.98 Å, where Sc had 6 O at 2.07 Å. At a charge of −1, with three unpaired electrons and 83% of the atoms' spin on one Co, it has 6 O at 2.02 to 2.08 Å, where Sc had 6 O at 2.07 Å. At a charge of −2, with two unpaired electrons and 87% of the atoms' spin on one Co, it has 6 O at 2.03 to 2.08 Å, where Sc had 6 O at 2.07 Å. At a charge of +1 the defect has the localised hole. 78% of its orbital is on one Co. The Co's 6 bonds to O, of 1.93 Å, shorten by between 0.01 and 0.06 Å.", "These energies put the crystal 9 meV per atom above its competing phases of other formulas, which is within the functional's error, so it is taken as level with them, which narrows the chemical potentials' range or fixes them.", "At a charge of −2 the defect can capture a hole from the valence-band top, which frees 3.60 eV. The atoms then move, by 1.1 amu^½ Å in mass-weighted distance, and give 0.32 eV to phonons, so the emission peaks at 3.28 eV. Of that relaxation, 0.20 eV is the correction for the cell's size, mostly for the ions' polarisation beyond it. The motion and its forces are only those within the cell. By the forces that set off that motion, the phonons' mean energy is 53 meV, and so the Huang–Rhys factor is 6.1. That makes the band 0.31 eV wide at half its height in the cold, and 0.35 eV at 300 K. The two states' parabolas cross 8.3 eV up, which is the classical barrier to capture without light. Any error in HSE06's gap passes into these energies. Stiff modes rule the phonons' mean energy, so the Huang–Rhys factor is a lower bound. This isn't the light of a transition within Co's own d or f shells, which wasn't calculated. The hole is taken from its band's edge, though by this method it first traps itself in this crystal, by 0.42 eV, which would lower the zero-phonon line by as much. In our tests in GaN, this method's emission peaks were 0.15 to 0.9 eV too low.", "Where Co has a partly filled d or f shell, its levels are less sure, since r²SCAN misplaces such a shell. The spin isn't settled, since with four unpaired electrons the charge of 0 lies only about 0.02 eV higher than with none.", "A hole traps itself beside it by 0.53 eV, and in the perfect crystal by 0.42 eV, so the defect hardly binds it, and the energy and levels at a charge of +1 aren't counted.", "These numbers aren't settled, and are only for information. With the Fermi level at the valence-band top, the formation energy came out at −0.34 eV at a charge of +1. A localised carrier's energy is from an orbital of the distorted cell without it, and moves with its band edge from r²SCAN to HSE06. Counted from the valence-band top, the runs put the level (+1/0) at 0.53 eV.", "O₂ is taken as no richer than at 1000 K and 1 bar, and all else is at 0 K. With the Fermi level less than 2.08 eV below the conduction-band bottom its energy is below zero, so it would form until it had pushed the Fermi level back.", "The level (−1/−2) lies inside r²SCAN's own conduction band, and would leave the gap if it moved with that edge to HSE06's. An electron that might trap itself beside it wasn't sought. Only the nearest neighbours are listed, so longer bonds may be left out. The host's Co may turn high-spin beside a defect, which wasn't sought, so lower states may have been missed. HSE06 may make the gap of a non-magnetic compound of Co far too wide, as it does pyrite's by over 1 eV, so levels may lie nearer one edge or both than is given. The edges' error also passes into the formation energies of charged states, and of those with a shallow or localised carrier."], "on_the_method": {"known_error": "This sort of defect wasn't checked systematically, but donors' levels deeper than 0.1 eV were 0.4 eV from measured ones on average, and anion vacancies' 0.6 eV; formation energies were 0.5 eV off for Schottky and Frenkel pairs, nearly all in halides, and a like calculation of neutral oxygen vacancies was 0.8 eV off."}}, "run_times": {"this_property": ["Our DFT code, r²SCAN single point (20 atoms, 36 k-points): 12 s on 4 vCPUs (Intel Xeon).", "Our DFT code, HSE06 single point with band energies (20 atoms, 54 k-points, bands at 3 k-points): 1.9 min on 16 vCPUs (AMD EPYC).", "Our DFT code, r²SCAN single point with band energies (20 atoms, 90 k-points, bands at 4 k-points): 24 s on 4 vCPUs (Intel Xeon).", "Our DFT code, r²SCAN DFPT Γ-point phonons, permittivity and Born charges with their ground state (20 atoms, 72 k-points, 288-point k-mesh for the field's response in a reduced basis): 17 min on 16 vCPUs (Intel Xeon).", "pydefect, finite-size charge corrections, 33 runs: 1 to 4 s each on 4 vCPUs, summing to 78 s.", "Its runs, timed or not, include those on the perfect crystal, and any on an element, but not those behind its hull of competing phases."]}}